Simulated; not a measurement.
{"subject": "Diffusion of V along the coincidence interface of Cu(111) with N-terminated TiN(111)", "series": ["Solutes and the host's own atoms diffusing along the coincidence interface of Cu(111) with N-terminated TiN(111), in which the moving element changes", "Diffusion of V along interfaces of Cu (fcc), in which the liner or cap changes"], "method": "Plane-wave PAW r²SCAN, at a cutoff of 510 eV, with no spin–orbit coupling, zero-point energy, tunnelling or entropy. The periodic cell has 147 sites and one defect, 8.8 Å from its images. Its size is fixed, as are the atoms at its second interface, 14.0 Å away through the Cu and 8.9 Å on the other side. The perfect crystal's cell has 108 sites, and meshes that are about as dense. A learned potential proposed the defect's forms and the hops between them, some of several atoms at once, from 4.5 Å into the Cu, where heights are negative, to 1.0 Å beyond the interface. The guest wasn't tried on the sites of the TiN or inside that, where it may lie lower. An optimiser of ours then relaxed on r²SCAN's forces the forms that might be lowest, and the forms and saddles of the lowest routes, aiming at 0.03 eV/Å, on 6 k-points and with a Gaussian smearing of 0.25 eV. Hops in which atoms pass from site to site in a ring round the cell were left out. Each relaxed hop was traced from end to end, in steps that move no atom by more than about 1 Å, so a short one may have no points but its ends and its top. No frequencies were calculated. Each energy is a single point on 36 k-points, with a search for lower electronic states, extrapolated from a smearing of 0.15 eV. There the program solves a few k-points and interpolates to the rest, and the search's trials take a coarser mesh. The other methods are such single points on r²SCAN's deciding structures, on 36 k-points, scaled to their own volume of Cu: PBEsol (480 eV, lengths × 0.9964) and RPBE (480 eV, lengths × 1.0269). Lengths, charges and moments are r²SCAN's. A route is a chain of hops that carries V on without end, at least partly along the named direction, and its migration barrier is its highest point over that defect's lowest form. A guest and its vacancy or extra atom travel together, within about half the cell's width, so routes on which they part are left out. Each activation energy counts from the lowest state in its own cell, so where the interface binds the mover it can have a higher one than the crystal and still carry more. An activation energy adds the cost of forming that defect from the lowest state of V in the same cell, with the host's atoms taken from or given to the perfect crystal.", "known_errors": "In random cases without a gap, a second search, twice as hard and on another potential, changed the easiest direction's value by 0.03 eV on average (2% of the mean value), and by over 0.1 eV in 4 of 32, and the other direction's by 0.02 eV on average (1% of the mean value), and by over 0.1 eV in 3 of 32. In tests, mostly of metals' grain boundaries, a new search in a cell of about twice the area changed the easiest direction's value by 0.15 eV on average (8% of the mean value), and by over 0.1 eV in 7 of 12, and the other direction's by 0.13 eV on average (6% of the mean value), and by over 0.1 eV in 3 of 11. One ordered boundary or interface at 0 K isn't a real one, which is more disordered and has many routes.", "lab_check": "This sort missed its lab check, of activation energies along wires' interfaces. Differences between liners or caps were off by 0.39 eV, or 128% of their measured size. Real liners and caps are often amorphous, and ours are crystals.", "clean_interface": {"method": "r²SCAN", "surface_cells_of_wire_and_partner": [4, 3], "angle_between_their_shortest_lattice_vectors_deg": 30.0, "wire_strain_percent": 0, "partner_principal_strains_percent": [-2.4, -2.4], "wire_thickness_A": 14.0, "partner_thickness_A": 8.9, "wire_atoms_in_a_full_layer": 12, "wire_atoms_added_at_the_interface": 0, "wires_outer_layers": [{"atoms": 12, "spacing_from_the_partners_first_layer_A": 1.69}], "pairs_across_the_interface": {"Cu-N": {"shortest_A": 1.9, "within_2.44_A": {"pairs_per_nm2": 31.6, "mean_A": 2.13}}, "Cu-Ti": {"shortest_A": 2.81, "within_3.5_A": {"pairs_per_nm2": 27.1, "mean_A": 3.06}}}, "work_of_separation_J_m2": 2.07, "work_of_parting_one_layer_within_the_wire_J_m2": 3.47, "found_by": "learned potentials' searches over translations and the number of the wire's atoms, with the lowest forms relaxed in r²SCAN. The orientation and termination were chosen, and the interface was kept sharp."}, "doubts": ["Some of these results are doubtful; see the notes after them."], "in_the_perfect_crystal": [{"defect": "V on a site", "searched": {"PET-MAD": {"starts": 5, "forms": 1}, "r²SCAN": {"forms": 1}}, "forms": [{"form": "A", "V": {"neighbours_A": {"Cu": [2.56, 2.56, 2.56, 2.56, 2.56, 2.56, 2.56, 2.56, 2.56, 2.56, 2.56, 2.56]}, "next_atom_beyond_those_A": 3.57, "Voronoi_volume_A3": 11.9, "from_the_nearest_Cu_site_A": 0.0, "Bader_charge_e": 1.01, "moment_muB": 2.01}, "over_the_lowest_form_eV": {"r²SCAN": 0.0}}], "lowest_form_over_the_lowest_state_of_V_here_eV": {"r²SCAN": 0.0, "PBEsol": 0.0, "RPBE": 0.0}}, {"defect": "V in place of Cu, with one Cu vacancy", "searched": {"PET-MAD": {"starts": 20, "forms": 4, "paths": 25}, "r²SCAN": {"forms": 8, "paths": 3, "further_tops_looked_at": 4}}, "forms": [{"form": "A", "V": {"neighbours_A": {"Cu": [2.56, 2.56, 2.56, 2.56, 2.56, 2.56, 2.56, 2.57, 2.57, 2.57, 2.57, 2.57]}, "next_atom_beyond_those_A": 3.56, "Voronoi_volume_A3": 11.9, "from_the_nearest_Cu_site_A": 0.01, "Bader_charge_e": 1.01, "moment_muB": 2.01}, "emptiest_Cu_site_before_it_was_emptied": {"neighbours_A": {"Cu": [2.53, 2.53, 2.53, 2.53, 2.53, 2.53, 2.53, 2.53, 2.53, 2.53, 2.53, 2.53]}, "next_atom_beyond_those_A": 3.58, "Voronoi_volume_A3": 11.4}, "nearest_atom_to_that_site_now_A": 2.49, "V_to_that_A": 6.69, "over_the_lowest_form_eV": {"r²SCAN": 0.0}}, {"form": "B", "V": {"neighbours_A": {"Cu": [2.55, 2.56, 2.56, 2.56, 2.56, 2.56, 2.57, 2.57, 2.57, 2.57, 2.58, 2.59]}, "next_atom_beyond_those_A": 3.55, "Voronoi_volume_A3": 11.9, "from_the_nearest_Cu_site_A": 0.02, "Bader_charge_e": 1.01, "moment_muB": 2.02}, "emptiest_Cu_site_before_it_was_emptied": {"neighbours_A": {"Cu": [2.53, 2.53, 2.53, 2.53, 2.53, 2.53, 2.53, 2.53, 2.53, 2.53, 2.53, 2.53]}, "next_atom_beyond_those_A": 3.58, "Voronoi_volume_A3": 11.4}, "nearest_atom_to_that_site_now_A": 2.45, "V_to_that_A": 5.04, "over_the_lowest_form_eV": {"r²SCAN": 0.03}}, {"form": "C", "V": {"neighbours_A": {"Cu": [2.52, 2.52, 2.52, 2.52, 2.56, 2.56, 2.61, 2.61, 2.61, 2.61, 2.64]}, "next_atom_beyond_those_A": 3.42, "Voronoi_volume_A3": 13.1, "from_the_nearest_Cu_site_A": 0.14, "Bader_charge_e": 1.01, "moment_muB": 2.14}, "emptiest_Cu_site_before_it_was_emptied": {"neighbours_A": {"Cu": [2.53, 2.53, 2.53, 2.53, 2.53, 2.53, 2.53, 2.53, 2.53, 2.53, 2.53, 2.53]}, "next_atom_beyond_those_A": 3.58, "Voronoi_volume_A3": 11.4}, "nearest_atom_to_that_site_now_A": 2.39, "V_to_that_A": 2.39, "over_the_lowest_form_eV": {"r²SCAN": 0.03}}, {"form": "D", "V": {"neighbours_A": {"Cu": [2.55, 2.55, 2.55, 2.55, 2.56, 2.56, 2.56, 2.56, 2.56, 2.56, 2.56, 2.56]}, "next_atom_beyond_those_A": 3.56, "Voronoi_volume_A3": 11.8, "from_the_nearest_Cu_site_A": 0.0, "Bader_charge_e": 1.01, "moment_muB": 2.01}, "emptiest_Cu_site_before_it_was_emptied": {"neighbours_A": {"Cu": [2.53, 2.53, 2.53, 2.53, 2.53, 2.53, 2.53, 2.53, 2.53, 2.53, 2.53, 2.53]}, "next_atom_beyond_those_A": 3.58, "Voronoi_volume_A3": 11.4}, "nearest_atom_to_that_site_now_A": 2.49, "V_to_that_A": 3.58, "over_the_lowest_form_eV": {"r²SCAN": 0.05}}], "lowest_form_over_the_lowest_state_of_V_here_eV": {"r²SCAN": 1.14, "PBEsol": 1.24, "RPBE": 0.99}, "main_hops": [{"hop": 1, "between_forms": ["C", "C"], "atoms_that_move_A": [["V", 2.26]], "V_at_the_top": {"neighbours_A": {"Cu": [2.4, 2.4, 2.4, 2.4, 2.75, 2.75, 2.75, 2.75]}, "next_atom_beyond_those_A": 3.28, "Voronoi_volume_A3": 14.9, "Bader_charge_e": 1.05, "moment_muB": 2.29}, "top_over_its_two_ends_eV": {"r²SCAN": [0.59, 0.59]}, "top_over_the_lowest_form_eV": {"r²SCAN": 0.62}}, {"hop": 2, "between_forms": ["D", "C"], "atoms_that_move_A": [["Cu", 2.43]], "Cu_at_the_top": {"neighbours_A": {"Cu": [2.33, 2.33, 2.35, 2.35, 2.68, 2.73, 2.75], "V": [2.71]}, "next_atom_beyond_those_A": 3.27, "Voronoi_volume_A3": 14.4, "Bader_charge_e": 0.01, "moment_muB": 0.03}, "top_over_its_two_ends_eV": {"r²SCAN": [0.71, 0.73]}, "top_over_the_lowest_form_eV": {"r²SCAN": 0.76}}], "lowest_route_in_any_direction": {"hops_in_a_repeat": 5, "repeat_A": 2.53, "highest_hop": 2, "migration_barrier_eV": {"r²SCAN": 0.76, "PBEsol": 0.79, "RPBE": 0.67}}}, {"defect": "V as an interstitial, or on a site beside an interstitial Cu atom", "not_calculated": "The learned potential put this defect's forms, and any routes that it found, over 1 eV above another's."}], "at_the_interface": [{"defect": "V on a site", "searched": {"PET-MAD": {"starts": 20, "forms": 4}, "r²SCAN": {"forms": 1}}, "forms": [{"form": "A", "V": {"height_A": -0.18, "neighbours_A": {"N": [1.88, 1.89, 1.97]}, "next_atom_beyond_those_A": 2.53, "Voronoi_volume_A3": 10.5, "from_the_nearest_Cu_site_A": 0.93, "Bader_charge_e": 1.49, "moment_muB": 0.84}, "over_the_lowest_form_eV": {"r²SCAN": 0.0}}], "lowest_form_over_the_lowest_state_of_V_here_eV": {"r²SCAN": 0.0, "PBEsol": 0.0, "RPBE": 0.1}}, {"defect": "V in place of Cu, with one Cu vacancy", "searched": {"PET-MAD": {"starts": 96, "forms": 67, "paths": 273}, "r²SCAN": {"forms": 10, "paths": 10, "further_tops_looked_at": 11}}, "forms": [{"form": "A", "V": {"height_A": -0.15, "neighbours_A": {"N": [1.86, 1.87, 1.92]}, "next_atom_beyond_those_A": 2.53, "Voronoi_volume_A3": 10.7, "from_the_nearest_Cu_site_A": 0.98, "Bader_charge_e": 1.53, "moment_muB": 0.66}, "emptiest_Cu_site_before_it_was_emptied": {"height_A": -0.81, "neighbours_A": {"N": [2.17, 2.18]}, "next_atom_beyond_those_A": 2.51, "Voronoi_volume_A3": 10.9}, "nearest_atom_to_that_site_now_A": 2.01, "V_to_that_A": 4.77, "over_the_lowest_form_eV": {"r²SCAN": 0.0}}, {"form": "B", "V": {"height_A": -0.16, "neighbours_A": {"N": [1.84, 1.85, 1.92]}, "next_atom_beyond_those_A": 2.5, "Voronoi_volume_A3": 11.3, "from_the_nearest_Cu_site_A": 0.96, "Bader_charge_e": 1.56, "moment_muB": 0.45}, "emptiest_Cu_site_before_it_was_emptied": {"height_A": -0.81, "neighbours_A": {"N": [2.17, 2.18]}, "next_atom_beyond_those_A": 2.51, "Voronoi_volume_A3": 10.9}, "nearest_atom_to_that_site_now_A": 2.11, "V_to_that_A": 2.36, "over_the_lowest_form_eV": {"r²SCAN": 0.01}}, {"form": "C", "V": {"height_A": -0.16, "neighbours_A": {"N": [1.83, 1.85, 1.92]}, "next_atom_beyond_those_A": 2.49, "Voronoi_volume_A3": 11.4, "from_the_nearest_Cu_site_A": 0.95, "Bader_charge_e": 1.56, "moment_muB": 0.49}, "emptiest_Cu_site_before_it_was_emptied": {"height_A": -0.81, "neighbours_A": {"N": [2.17, 2.18]}, "next_atom_beyond_those_A": 2.51, "Voronoi_volume_A3": 10.9}, "nearest_atom_to_that_site_now_A": 2.15, "V_to_that_A": 2.35, "over_the_lowest_form_eV": {"r²SCAN": 0.05}}], "lowest_form_over_the_lowest_state_of_V_here_eV": {"r²SCAN": 0.07, "PBEsol": 0.19, "RPBE": 0.0}, "main_hops": [{"hop": 1, "between_forms": ["C", "C"], "atoms_that_move_A": [["V", 2.8], ["Cu", 1.79], ["Cu", 1.05], ["Cu", 0.89], ["Cu", 0.86]], "V_at_the_top": {"height_A": -0.53, "neighbours_A": {"N": [1.89, 2.05]}, "next_atom_beyond_those_A": 2.35, "Voronoi_volume_A3": 13.1, "Bader_charge_e": 1.41, "moment_muB": 1.84}, "top_over_its_two_ends_eV": {"r²SCAN": [1.63, 1.63]}, "top_over_the_lowest_form_eV": {"r²SCAN": 1.68}}, {"hop": 2, "between_forms": ["C", "B"], "atoms_that_move_A": [["V", 2.8], ["Cu", 2.09], ["Cu", 2.01], ["Cu", 1.09], ["Cu", 1.04], ["Cu", 0.96], ["Cu", 0.94], ["Cu", 0.88], ["Cu", 0.88], ["Cu", 0.87], ["Cu", 0.84]], "V_at_the_top": {"height_A": -0.53, "neighbours_A": {"N": [1.9, 2.04]}, "next_atom_beyond_those_A": 2.38, "Voronoi_volume_A3": 13.3, "Bader_charge_e": 1.41, "moment_muB": 1.87}, "top_over_its_two_ends_eV": {"r²SCAN": [1.72, 1.76]}, "top_over_the_lowest_form_eV": {"r²SCAN": 1.77}}], "lowest_route_along_[-101]": {"highest_hop": 2, "migration_barrier_eV": {"r²SCAN": 1.77, "PBEsol": 2.28, "RPBE": 2.11}}, "lowest_route_along_[1-21]": {"highest_hop": 2, "migration_barrier_eV": {"r²SCAN": 1.77, "PBEsol": 2.28, "RPBE": 2.11}}}, {"defect": "V as an interstitial, or on a site beside an interstitial Cu atom", "not_calculated": "The learned potential put this defect's forms, and any routes that it found, over 1 eV above another's."}], "result": {"in the perfect crystal": {"carried_in_r²SCAN_by": "V in place of Cu, with one Cu vacancy", "activation_energy_eV": {"r²SCAN": 1.91, "PBEsol": 2.03, "RPBE": 1.66}}, "along [-101]": {"carried_in_r²SCAN_by": "V in place of Cu, with one Cu vacancy", "activation_energy_eV": {"r²SCAN": 1.84, "PBEsol": 2.48, "RPBE": 2.11}}, "along [1-21]": {"carried_in_r²SCAN_by": "V in place of Cu, with one Cu vacancy", "activation_energy_eV": {"r²SCAN": 1.84, "PBEsol": 2.48, "RPBE": 2.11}}, "segregation_energy_eV_negative_if_bound": {"r²SCAN": -2.06, "PBEsol": -2.48, "RPBE": -2.42}, "easiest_top_over_the_lowest_state_in_the_perfect_crystal_eV": {"r²SCAN": -0.22, "PBEsol": -0.01, "RPBE": -0.31}, "easiest_direction_less_the_perfect_crystal_eV": {"r²SCAN": -0.06, "PBEsol": 0.44, "RPBE": 0.45}, "agreement": "The methods disagree on the sign. In r²SCAN the activation energy is lower along the interface. In PBEsol and RPBE the activation energy is higher along the interface. They span 0.51 eV, or 113% of the largest.", "with_the_segregation_energy_counted": {"about": "That difference plus the segregation energy is the change in the activation energy of the flux of V, while it's dilute and in equilibrium with the perfect crystal. A strongly bound one soon fills its sites, and then gains less.", "easiest_direction_less_the_perfect_crystal_eV": {"r²SCAN": -2.12, "PBEsol": -2.04, "RPBE": -1.97}, "agreement": "The methods agree on the sign. In r²SCAN, PBEsol and RPBE that flux has a lower activation energy along the interface. They span 0.15 eV, or 7% of the largest."}, "log10_rates": {"about": "The common logarithm of (kT/h) exp(−E/kT), per second, with that activation energy as E. The prefactor is assumed, and entropies and correlation are left out, so it may be off by a few powers of ten.", "at_100_C": {"easiest direction": {"r²SCAN": -12.0, "PBEsol": -20.6, "RPBE": -15.6, "spread": 8.6}, "perfect crystal": {"r²SCAN": -12.9, "PBEsol": -14.5, "RPBE": -9.5, "spread": 5.0}}, "at_400_C": {"easiest direction": {"r²SCAN": -0.6, "PBEsol": -5.4, "RPBE": -2.7, "spread": 4.8}, "perfect crystal": {"r²SCAN": -1.2, "PBEsol": -2.1, "RPBE": 0.7, "spread": 2.8}}}}, "structures": {"of": "V in place of Cu, with one Cu vacancy, at the interface, relaxed in r²SCAN", "cell_A": [[7.5849, 4.3791, 0.0], [-7.5849, 4.3791, 0.0], [0.0, 0.0, 22.9093]], "interface_at_z_A": 11.45, "symbols": "Ti Ti Ti N N N Ti Ti Ti N N N Ti Ti Ti N N N Cu Cu Cu Cu Cu Cu Cu Cu Cu Cu Cu Cu N N N Ti Ti Ti N N N Ti Ti Ti N N N N N N Ti Ti Ti N N N Ti Ti Ti N N N N N N Ti Ti Ti N N N Ti Ti Ti N N N Cu Cu Cu Cu Cu Cu Cu Cu Cu Cu Cu Cu Cu Cu Cu Cu Cu Cu Cu Cu Cu Cu Cu Cu Cu Cu Cu Cu Cu Cu Cu Cu Cu Cu Cu Cu Cu Cu Cu Cu Cu Cu Cu Cu Cu Cu Cu Cu Cu Cu Cu Cu Cu Cu Cu Cu Cu Cu Cu Cu Cu Cu Cu Cu Cu Cu Cu Cu Cu Cu V", "lowest_form_A": [[1.69, 2.92, 18.44], [1.68, 0.01, 18.44], [4.21, 1.46, 18.44], [-0.0, 2.92, 19.38], [5.05, 0.01, 19.52], [2.52, 1.47, 19.52], [-0.84, 7.3, 18.44], [-0.85, 4.39, 18.44], [1.68, 5.84, 18.44], [-2.53, 7.3, 19.38], [2.52, 4.38, 19.52], [-0.0, 5.84, 19.52], [4.22, 7.3, 18.44], [4.21, 4.39, 18.44], [6.73, 5.84, 18.44], [2.52, 7.3, 19.38], [7.58, 4.38, 19.52], [5.05, 5.84, 19.52], [-0.0, 2.92, 21.28], [1.27, 0.71, 21.13], [3.8, 0.76, 21.13], [2.5, 2.93, 21.13], [-2.53, 7.3, 21.28], [-1.26, 5.09, 21.13], [1.27, 5.14, 21.13], [-0.03, 7.31, 21.13], [2.52, 7.3, 21.28], [3.8, 5.09, 21.13], [6.33, 5.14, 21.13], [5.03, 7.31, 21.13], [0.15, 2.92, 12.25], [5.1, 0.0, 12.29], [2.58, 1.5, 12.25], [3.41, 0.02, 13.36], [0.88, 1.42, 13.44], [3.47, 2.92, 13.48], [1.72, -0.01, 14.67], [4.26, 1.45, 14.68], [1.72, 2.92, 14.69], [2.55, 1.47, 15.92], [0.04, 2.92, 15.91], [5.09, 0.02, 15.87], [0.85, 1.46, 17.13], [3.39, 2.92, 17.13], [3.39, -0.0, 17.11], [-2.5, 7.3, 12.37], [2.58, 4.34, 12.24], [0.05, 5.81, 12.32], [0.88, 4.42, 13.44], [-1.63, 5.84, 13.28], [0.88, 7.3, 13.24], [-0.81, 4.38, 14.66], [1.72, 5.85, 14.67], [-0.8, 7.3, 14.66], [0.03, 5.84, 15.88], [-2.51, 7.3, 15.89], [2.55, 4.37, 15.92], [-1.67, 5.84, 17.12], [0.86, 7.3, 17.12], [0.85, 4.39, 17.12], [2.58, 7.3, 12.34], [7.63, 4.41, 12.32], [5.1, 5.84, 12.3], [5.96, 4.38, 13.3], [3.41, 5.82, 13.35], [5.99, 7.3, 13.31], [4.26, 4.4, 14.68], [6.77, 5.84, 14.66], [4.26, 7.3, 14.64], [5.09, 5.83, 15.87], [2.54, 7.3, 15.87], [7.62, 4.39, 15.88], [3.39, 5.85, 17.11], [5.91, 7.3, 17.11], [5.92, 4.39, 17.12], [1.18, 2.18, 0.32], [2.44, 0.02, 0.31], [4.97, 0.0, 0.27], [3.69, 2.19, 0.3], [2.36, 1.46, 2.37], [1.1, 3.65, 2.36], [-1.44, 3.65, 2.35], [-0.18, 1.45, 2.36], [1.01, 0.73, 4.43], [-0.25, 2.91, 4.42], [2.27, 2.92, 4.42], [3.54, 0.73, 4.42], [2.2, 0.01, 6.48], [0.93, 2.2, 6.51], [3.44, 2.18, 6.48], [4.72, -0.0, 6.46], [0.88, 3.68, 8.64], [2.05, 1.47, 8.61], [-0.43, 1.43, 8.5], [-1.69, 3.64, 8.49], [3.25, 0.76, 10.54], [0.58, 0.47, 10.52], [-0.55, 2.88, 10.44], [-1.34, 6.56, 0.32], [-0.08, 4.39, 0.31], [2.44, 4.38, 0.27], [1.16, 6.57, 0.3], [-0.17, 5.84, 2.37], [-1.44, 8.03, 2.36], [-3.97, 8.03, 2.36], [-2.7, 5.84, 2.36], [-1.52, 5.11, 4.42], [-2.79, 7.3, 4.42], [-0.26, 7.3, 4.41], [1.02, 5.1, 4.42], [-0.32, 4.36, 6.48], [-1.61, 6.57, 6.46], [0.92, 6.56, 6.45], [2.2, 4.37, 6.49], [-1.64, 8.03, 8.55], [-0.46, 5.84, 8.49], [-2.96, 5.84, 8.51], [-4.21, 7.98, 8.57], [0.62, 5.34, 10.54], [-1.82, 5.06, 10.54], [-2.9, 7.27, 10.51], [3.71, 6.56, 0.32], [4.97, 4.39, 0.31], [7.5, 4.38, 0.26], [6.22, 6.57, 0.3], [4.88, 5.84, 2.37], [3.62, 8.03, 2.36], [1.09, 8.04, 2.36], [2.35, 5.84, 2.36], [3.54, 5.11, 4.42], [2.28, 7.3, 4.41], [4.8, 7.3, 4.41], [6.06, 5.11, 4.42], [4.72, 4.38, 6.49], [3.46, 6.57, 6.48], [5.98, 6.56, 6.46], [7.25, 4.37, 6.46], [3.4, 8.03, 8.55], [4.62, 5.84, 8.56], [2.09, 5.83, 8.5], [0.87, 7.98, 8.48], [4.56, 7.27, 10.76], [5.75, 5.1, 10.57], [3.22, 5.05, 10.51], [2.1, 7.3, 10.49], [1.82, 2.91, 11.3]], "top_of_the_easiest_route_A": [[1.69, 2.92, 18.44], [1.68, 0.01, 18.44], [4.21, 1.46, 18.44], [-0.0, 2.92, 19.38], [5.05, 0.01, 19.52], [2.52, 1.47, 19.52], [-0.84, 7.3, 18.44], [-0.85, 4.39, 18.44], [1.68, 5.84, 18.44], [-2.53, 7.3, 19.38], [2.52, 4.38, 19.52], [-0.0, 5.84, 19.52], [4.22, 7.3, 18.44], [4.21, 4.39, 18.44], [6.73, 5.84, 18.44], [2.52, 7.3, 19.38], [7.58, 4.38, 19.52], [5.05, 5.84, 19.52], [-0.0, 2.92, 21.28], [1.27, 0.71, 21.13], [3.8, 0.76, 21.13], [2.5, 2.93, 21.13], [-2.53, 7.3, 21.28], [-1.26, 5.09, 21.13], [1.27, 5.14, 21.13], [-0.03, 7.31, 21.13], [2.52, 7.3, 21.28], [3.8, 5.09, 21.13], [6.33, 5.14, 21.13], [5.03, 7.31, 21.13], [-0.04, 2.95, 12.38], [5.03, 0.02, 12.28], [2.51, 1.53, 12.28], [3.34, 0.04, 13.29], [0.81, 1.48, 13.28], [3.31, 2.91, 13.49], [1.66, 0.03, 14.66], [4.19, 1.47, 14.66], [1.64, 2.93, 14.68], [2.5, 1.47, 15.89], [-0.02, 2.93, 15.88], [5.02, 0.03, 15.87], [0.82, 1.47, 17.12], [3.35, 2.93, 17.12], [3.36, 0.01, 17.12], [-2.64, 7.35, 12.24], [2.47, 4.4, 12.3], [-0.02, 5.88, 12.27], [0.8, 4.41, 13.39], [-1.74, 5.89, 13.29], [0.8, 7.32, 13.38], [-0.88, 4.41, 14.65], [1.66, 5.85, 14.67], [-0.89, 7.32, 14.64], [-0.03, 5.85, 15.89], [-2.54, 7.32, 15.9], [2.51, 4.41, 15.91], [-1.7, 5.85, 17.12], [0.82, 7.31, 17.12], [0.82, 4.39, 17.12], [2.48, 7.31, 12.38], [7.55, 4.37, 12.28], [5.02, 5.86, 12.27], [5.86, 4.43, 13.3], [3.36, 5.89, 13.33], [5.87, 7.33, 13.36], [4.19, 4.4, 14.66], [6.71, 5.86, 14.65], [4.19, 7.32, 14.66], [5.03, 5.84, 15.88], [2.5, 7.31, 15.89], [7.55, 4.39, 15.88], [3.36, 5.85, 17.12], [5.88, 7.31, 17.11], [5.88, 4.39, 17.12], [1.33, 2.15, 0.31], [2.6, -0.02, 0.32], [5.12, -0.03, 0.27], [3.84, 2.16, 0.32], [2.66, 1.4, 2.38], [1.4, 3.59, 2.38], [-1.14, 3.58, 2.37], [0.13, 1.39, 2.36], [1.47, 0.64, 4.43], [0.2, 2.83, 4.44], [2.72, 2.83, 4.43], [3.99, 0.62, 4.41], [2.79, -0.12, 6.49], [1.53, 2.08, 6.51], [4.06, 2.04, 6.44], [5.31, -0.16, 6.46], [1.64, 3.5, 8.64], [2.89, 1.34, 8.56], [0.34, 1.32, 8.54], [-0.98, 3.47, 8.59], [4.17, 0.52, 10.55], [0.29, 2.76, 10.53], [-1.2, 6.53, 0.3], [0.07, 4.36, 0.32], [2.59, 4.35, 0.27], [1.31, 6.54, 0.32], [0.13, 5.77, 2.38], [-1.12, 7.96, 2.35], [-3.66, 7.96, 2.37], [-2.4, 5.76, 2.35], [-1.07, 5.0, 4.43], [-2.32, 7.2, 4.4], [0.2, 7.2, 4.43], [1.46, 5.01, 4.47], [0.26, 4.25, 6.54], [-0.99, 6.43, 6.47], [1.52, 6.44, 6.55], [2.79, 4.25, 6.52], [-0.9, 7.88, 8.48], [0.3, 5.69, 8.64], [-2.2, 5.63, 8.47], [-3.41, 7.84, 8.47], [0.41, 7.22, 10.68], [1.44, 5.0, 10.68], [-0.98, 4.84, 10.73], [-1.97, 6.99, 10.4], [3.86, 6.52, 0.31], [5.12, 4.36, 0.32], [7.65, 4.35, 0.27], [6.37, 6.54, 0.32], [5.18, 5.77, 2.38], [3.92, 7.96, 2.36], [1.4, 7.97, 2.37], [2.65, 5.77, 2.38], [3.98, 5.01, 4.43], [2.72, 7.2, 4.44], [5.24, 7.19, 4.43], [6.53, 5.01, 4.41], [5.34, 4.25, 6.44], [4.04, 6.42, 6.51], [6.58, 6.43, 6.5], [7.87, 4.26, 6.46], [4.1, 7.83, 8.54], [5.36, 5.63, 8.56], [2.86, 5.62, 8.65], [1.59, 7.92, 8.58], [5.29, 6.92, 10.61], [6.7, 4.9, 10.56], [2.83, 7.15, 10.53], [1.74, 9.56, 10.62], [3.55, 3.68, 10.92]]}, "notes_on_the_results": {"doubts": ["For V on a site, at the interface: in its lowest form the two sides have sheared by 0.5 Å, which one defect couldn't do to a wide interface, so its energy depends on the cell's coverage.", "For V in place of Cu, with one Cu vacancy, at the interface: in its lowest form the two sides have sheared by 0.5 Å, which one defect couldn't do to a wide interface, so its energy depends on the cell's coverage.", "For V in place of Cu, with one Cu vacancy, at the interface: its highest hop along [-101] moves 11 atoms at once, by 14.4 Å in all, in a cell only 8.8 Å wide, so its barrier may depend on that width.", "For V in place of Cu, with one Cu vacancy, at the interface: its highest hop along [1-21] moves 11 atoms at once, by 14.4 Å in all, in a cell only 8.8 Å wide, so its barrier may depend on that width."]}, "run_times": ["search for forms and paths on the learned potential PET-MAD, 21 runs (107 to 147 atoms): 2 to 4,793 s each on 8 vCPUs (AMD EPYC, AMD EPYC 9755, Intel Xeon).", "search for forms and paths on the learned potential PET-MAD, 2 runs (146 to 148 atoms): 2,779 to 3,347 s each on 16 vCPUs (AMD EPYC 9755).", "force constants on the learned potential PET-MAD, from which DFT's optimiser starts, 14 runs (146 to 147 atoms): 53 to 172 s each on 8 vCPUs (AMD EPYC 9755).", "r²SCAN relaxations of forms, paths and saddles in the DFT code, 17 runs (146 to 147 atoms): 28 to 366 s each on one H100.", "r²SCAN single point, with a search for lower electronic states, in the DFT code, 15 runs (107 to 147 atoms): 34 to 51 s each on one H100.", "PBEsol stresses of the perfect crystal, for its lattice, in the DFT code (1 atoms): 4 s on 16 vCPUs (AMD EPYC).", "PBEsol single point, with a search for lower electronic states, in the DFT code, 10 runs (107 to 147 atoms): 24 to 40 s each on one H100.", "RPBE stresses of the perfect crystal, for its lattice, in the DFT code (1 atoms): 5 s on 16 vCPUs (AMD EPYC).", "RPBE single point, with a search for lower electronic states, in the DFT code, 10 runs (107 to 147 atoms): 26 to 49 s each on one H100.", "r²SCAN relaxations of forms, paths and saddles in the DFT code, 15 runs (107 to 108 atoms): 212 to 1,698 s each on 16 vCPUs (AMD EPYC 9755, Intel Xeon 6975P-C, Intel Xeon Platinum 8375C, Intel Xeon Platinum 8488C)."]}